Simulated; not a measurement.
{"formula": "AgCd2AlO4", "space_group": "I-42m", "property": "point defect", "of": {"defect": "Cd on Ag's site"}, "method": {"name": "r²SCAN supercell at one k-point, searched from several starting structures in PBEsol, relaxed in VASP, given its energies by single points in our DFT code, corrected for its size, and set against HSE06's band edges", "program": "VASP 6.6.1 for the supercells' structures, with our DFT code for their energies, our DFT code for the band edges and the permittivity, and pydefect 0.10.1 for the correction", "known_error": "This sort of defect wasn't checked systematically, but donors' levels deeper than 0.1 eV were 0.4 eV from measured ones on average, and anion vacancies' 0.6 eV; formation energies were 0.5 eV off for Schottky and Frenkel pairs, nearly all in halides, and a like calculation of neutral oxygen vacancies was 0.8 eV off. All those tests but the oxygen vacancies' had VASP's energies for the supercells, and not our DFT code's. The cells weren't relaxed again in our DFT code, which would usually change the energies only slightly."}, "notes": ["Charges from +1 to −1 were calculated, in a supercell of 64 atoms whose images lie 10.2 Å apart. There, at one mean-value k-point, away from Γ, VASP relaxed ten defect structures with PBEsol, and then, with r²SCAN, the best at each charge that the defect held. A relaxation stops, often at its first step in the second functional, once it is predicted to gain under 4 meV more in the first or 8 meV in the second, and that gain is counted. One that runs out of steps may have up to 50 meV left. The size correction (after Kumagai and Oba) uses a static permittivity of 9.7 to 19.1 by axis.", "Only the nearest neighbours are listed, so longer bonds may be left out.", "The remaining notes are on the crystal's structure and ground state.", "r²SCAN puts Cu's and Ag's filled d levels too high, so such a compound's gap is typically 0.8 to 1.5 eV too narrow, and can close."], "caution": "Some of these results are doubtful; see the notes after them.", "structure": {"cell": {"a": 5.116, "c": 8.756}, "sites": [["Ag", "2a", 0, 0, 0], ["Cd", "4d", 0, 0.5, 0.25], ["Al", "2b", 0, 0, 0.5], ["O", "8i", 0.2011, 0.2011, 0.3854]], "relaxed_in": "r²SCAN", "starting_structure": "a calculated one from the Alexandria database"}, "values": {"host_band_gap_eV": 1.36, "stable_charges": [1, 0], "further_charges_may_be_stable": true, "transition_levels": [{"charges": "+1/0", "above_valence_band_eV": 1.34, "below_conduction_band_eV": 0.02, "kind": "shallow donor"}], "formation_energy_with_fermi_level_at_valence_band_top_eV": {"+1": -1.55, "0": -0.21}, "formation_energy_with_fermi_level_in_mid_gap_eV": -0.87, "growth_for_these_energies": {"chemical_potentials_from_elements_at_0_K_eV": {"Cd": -1.6, "Ag": 0.0}, "in_equilibrium_with": ["the phases into which the crystal would decompose, in its place", "elemental Ag", "solid CdO from the Materials Project", "solid AgAlO₂ from the Materials Project", "solid Al₂O₃ from the Materials Project"]}}, "ground_state": {"method": "r²SCAN", "program": "our DFT code", "energy_above_hull_meV_per_atom": 93, "magnetic_order": "none"}, "notes_on_the_results": {"notes": ["Its formation energy is below zero at every Fermi level, so either the crystal takes up this defect in bulk, or a competing phase that would limit it isn't listed.", "Aligned by the mean electrostatic potential, HSE06's valence-band top lies 0.81 eV below r²SCAN's, and its conduction-band bottom 0.30 eV above r²SCAN's, whose gap is 0.25 eV with the supercell's settings. Unless it is said below, a deep level stays put while those edges move, so its depth changes by that edge's shift.", "The formation energies and levels are from single points in our DFT code with r²SCAN, at the same k-point, on the structures that VASP relaxed: the perfect cell's and the defect's at a charge of +1. The elements' energies are our DFT code's too, as the chemical potentials are. The structures, the spins, the orbitals that decide which states count and the band masses are VASP's. So are r²SCAN's own gap and band edges above.", "The level (+1/0) is shallow: no deeper state of its electron was found by a search that began in PBEsol, and a hydrogen-like model with a calculated band mass of 0.24 free-electron masses binds it by roughly 0.022 eV.", "At a charge of +1, it has 4 O at 2.24 Å, where Ag had 4 O at 2.38 Å.", "By these energies the crystal can't form from O₂ at 1000 K and 1 bar (−1.10 eV for O), so, of the growths that its competing phases allow, the one that needs the least of that gas is taken, whether or not it is the best. These energies put the crystal 93 meV per atom above its competing phases of other formulas, so it is taken as level with them, which narrows the chemical potentials' range or fixes them.", "At a charge of −1 the extra electrons spread widely from each of the search's usual starting structures that settled in PBEsol, whose conduction band lies too low. So four distorted starting structures were relaxed again at a k-point where that band lies 0.90 eV higher. None gave a settled structure with those electrons localised in the gap. A DX centre isn't ruled out.", "No growth is in equilibrium with so unstable a crystal. Its own atoms' chemical potentials are on average 0.09 eV higher than those that are used, and one element's may be many times that, which would shift the formation energies, but not the levels."]}, "run_times": {"this_property": ["Our DFT code, r²SCAN single point (8 atoms, 75 k-points): 6 s on 4 vCPUs (AMD EPYC).", "Our DFT code, HSE06 single point with band energies (8 atoms, 147 k-points, bands at 2 k-points): 8.9 min on 16 vCPUs (AMD EPYC).", "Our DFT code, r²SCAN single point with band energies (8 atoms, 6×6×6 k-mesh, bands at 4 k-points): 7 s on 4 vCPUs (AMD EPYC).", "Our DFT code, r²SCAN DFPT Γ-point phonons, permittivity and Born charges with their ground state (8 atoms, 300 k-points, 9×9×9 k-mesh for the density and further k-points of its own for the field's response): 67 s on 16 vCPUs (AMD EPYC).", "Our DFT code, r²SCAN DFPT Γ-point phonons with their ground state (8 atoms, 12×12×12 k-mesh): 79 s on 16 vCPUs (AMD EPYC).", "pydefect, finite-size charge corrections, 9 runs: 2 to 3 s each on 4 vCPUs (AMD EPYC), summing to 20 s.", "Our DFT code, r²SCAN single point, 2 runs (64 atoms, 1 k-point): 42 s (charged cell) and 65 s on 4 vCPUs (Intel Xeon).", "Its runs, timed or not, include those on the perfect crystal, and any on an element, but not those behind its hull of competing phases."]}}